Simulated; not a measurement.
{"formula": "Rb2PdCl3F", "space_group": "Amm2", "property": "band gap", "method": {"name": "HSE06, without phonons or spin–orbit coupling, but for the values that name the coupling", "program": "dft", "known_error": "We have no test on such crystals, and in our tests on nine compounds of Pd, Pt or Ir without moments, none an oxide, fluoride or chloride, HSE06 missed the measured gap by 0.3 eV on average, either way."}, "notes": ["If this gap lies between the filled and the empty d levels of Pd, excitations within that shell can absorb light far below it.", "Coordinates of k are in the reciprocal axes of the conventional cell."], "structure": {"cell": {"a": 4.047, "b": 9.043, "c": 10.457}, "sites": [["Rb", "4d", 0, 0.2161, 0], ["Pd", "2b", 0.5, 0, 0.251], ["Cl", "2b", 0.5, 0, 0.4682], ["Cl", "4e", 0.5, 0.2559, 0.2482], ["F", "2b", 0.5, 0, 0.0574]], "relaxed_in": "r²SCAN+rVV10", "starting_structure": "a calculated one, made by putting other elements into a structure from the Materials Project or the Crystallography Open Database and relaxing it with the learned potential PET-OMat"}, "values": {"band_gap_eV": 3.23, "gap_type": "direct", "valence_top_at": "zone-boundary point k = (0, 0, 1)", "conduction_bottom_at": "zone-boundary point k = (0, 0, 1)", "least_direct_gap_eV": 3.23, "band_gap_with_spin_orbit_eV": 3.18}, "ground_state": {"method": "r²SCAN+rVV10", "program": "dft", "energy_above_hull_meV_per_atom": 5, "band_gap_eV": 1.8, "magnetic_order": "none"}, "notes_on_the_results": {"notes": ["The gap with spin–orbit coupling is HSE06's, less the 0.05 eV that the coupling takes from the gap in r²SCAN on this structure."]}, "run_times": {"this_property": ["HSE06 single point with band energies (7 atoms, 54 k-points, bands at 5 k-points): 11 s on 16 vCPUs (Intel Xeon).", "r²SCAN single point, 2 runs (7 atoms): 5 s (54 k-points) and 11 s (192 k-points) on 4 vCPUs (AMD EPYC).", "r²SCAN single point with band energies, 2 runs (7 atoms, 54 k-points): 11 s (bands at 24 k-points) and 26 s (bands at 76 k-points) on 4 vCPUs (Intel Xeon).", "r²SCAN+SOC single point with band energies (7 atoms, 54 k-points, with a search for the band edges over many further k-points): 33 s on 16 vCPUs (Intel Xeon).", "Together these used 15 vCPU-minutes.", "Of these, the runs added for a study of the band edges with spin–orbit coupling (methods run: r²SCAN, r²SCAN+SOC) used 12 vCPU-minutes.", "A calculation may also rest on runs that weren't added for it."]}}